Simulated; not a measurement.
{"formula": "Na2MnP2O7", "space_group": "P-1", "property": "effective masses", "method": {"name": "r²SCAN+U without spin–orbit coupling or phonons, as the bare bands' conductivity masses, averaged over each edge's carriers at 300 K", "program": "The DFT code and BoltzTraP2 26.3.1"}, "notes": ["A carrier's mass is the harmonic mean over directions.", "The distance to the next band is the least at one k-point, among the states within 0.1 eV of the edge.", "The moments are held in their order, which a real crystal may have lost at 300 K. Another order, even of nearly the same energy, can halve or double a heavy mass.", "Values are capped at 50 mₑ. A heavier mass is only rough, and the interpolation's noise can make it far too light.", "These masses can depend strongly on the U, and with the same U two codes differed by a quarter in one of our tests. Real carriers in such a crystal may hop as small polarons, which are left out.", "The remaining notes are on the crystal's structure and ground state.", "In our tests on oxides of divalent Mn or Ni, the gap in r²SCAN with a U was mostly too narrow, by up to 1.8 eV.", "r²SCAN+U can choose the wrong magnetic order, or give one to a crystal that really has none."], "caution": "Some of these results are doubtful; see the notes after them.", "values": {"electron_mass_mₑ": 0.5, "electron_masses_by_direction_mₑ": {"at 7° from [11−1]": 0.48, "at 15° from a": 0.5, "at 24° from [111]": 0.52}, "electron_density_of_states_mass_mₑ": 0.49, "effective_density_of_conduction_states_at_300_K_per_cm3": 8.7e+18, "distance_to_the_next_conduction_band_of_its_spin_eV": 0.89, "hole_mass_mₑ": "over 50", "hole_masses_by_direction_mₑ": {"at 9° from b": 34, "at 9° from a": "over 50", "at 4° from the normal to the ab plane": "over 50"}, "hole_density_of_states_mass_mₑ": 16, "effective_density_of_valence_states_at_300_K_per_cm3": 1.6e+21, "distance_to_the_next_valence_band_of_its_spin_eV": 0.22}, "structure": {"cell": {"a": 5.319, "b": 6.569, "c": 9.407, "alpha": 109.88, "beta": 95.32, "gamma": 106.5}, "sites": [["Na", "2i", 0.1275, 0.2827, 0.0367], ["Na", "2i", 0.349, 0.645, 0.7316], ["Mn", "2i", 0.0865, 0.0975, 0.3611], ["P", "2i", 0.2552, 0.6627, 0.3899], ["P", "2i", 0.4288, 0.8267, 0.1318], ["O", "2i", 0.0616, 0.7998, 0.4187], ["O", "2i", 0.1005, 0.406, 0.3303], ["O", "2i", 0.2644, 0.9878, 0.164], ["O", "2i", 0.2718, 0.0458, 0.8261], ["O", "2i", 0.3254, 0.6412, 0.9713], ["O", "2i", 0.3773, 0.6822, 0.2434], ["O", "2i", 0.4852, 0.744, 0.524]], "relaxed_in": "r²SCAN+U (U = 1.7 eV on Mn)", "starting_structure": "a calculated one from the Materials Project"}, "ground_state": {"method": "r²SCAN+U", "program": "dft", "energy_above_hull_meV_per_atom": 3, "magnetic_order": "antiferromagnetic"}, "notes_on_the_results": {"notes": ["Holes: 33.5 mₑ at 9° from b, 160 at 9° from a and 820 at 4° from the normal to the ab plane, with a harmonic mean of 81. Their density-of-states mass, with all bands and valleys, is 15.9 mₑ. At the edge's own wavevector, the next band of its spin lies 0.25 eV lower. Among the states within 0.1 eV of the edge, that vertical distance falls to about 0.22 eV.", "The magnetic cell is twice as large as the crystal's primitive cell. That folds the bands, so the next band can be the same one, brought from another wavevector."], "on_the_method": {"known_error": "We have no test on magnets or on bands as narrow as its holes', whose masses depend strongly on the functional and the U, and whose real carriers often hop as small polarons."}}, "run_times": {"this_property": ["r²SCAN+U single point with band energies, 5 runs (48 atoms, 80 k-points, spin-polarised): from 91 s (bands at 50 k-points) to 3.3 min (bands at 320 k-points) on 16 vCPUs (AMD EPYC), summing to 13 min.", "BoltzTraP2, band interpolation and Boltzmann transport (48 atoms, 10 bands, 411 irreducible k-points): 8 s on 4 vCPUs (AMD EPYC).", "Together these used 3.4 vCPU-hours."]}}